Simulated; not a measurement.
{"formula": "CoI2", "space_group": "P-3m1", "property": "relaxed structure and ground state", "method": {"name": "r²SCAN", "program": "dft", "spin_orbit_shift_from": {"band gap": "r²SCAN+SOC", "formation energy": "r²SCAN+SOC"}, "in_general": "The crystal is relaxed with density functional theory in a plane-wave PAW code, using r²SCAN, a meta-GGA functional, with spin. DFT starts from a learned potential's guess (PET-MAD or PET-OMat) where that lies near the starting structure, and from the starting structure too where the guess goes far. A few collinear magnetic orders are tried wherever a moment survives, and the relaxation keeps the starting symmetry unless such an order lowers it. All this is at 0 K, for perfectly ordered crystals, without zero-point energy, spin–orbit coupling, a Hubbard U or long-range dispersion forces."}, "caution": "Some of these results are doubtful; see the notes after them.", "values": {"volume_Å3_per_atom": 32.63, "density_g_per_cm3": 5.3, "formation_energy_eV_per_atom": -0.258, "cohesive_energy_eV_per_atom": 2.67, "band_gap_eV": 1.03, "least_direct_gap_eV": 1.08, "formation_energy_with_spin_orbit_eV_per_atom": -0.242, "band_gap_with_spin_orbit_eV": 0.92, "magnetic_order": "antiferromagnetic", "net_spin_moment_μB_per_formula_unit": 0.0, "largest_atomic_spin_moment_μB": 2.52}, "structure": {"cell": {"a": 4.044, "c": 6.913}, "sites": [["Co", "1a", 0, 0, 0], ["I", "2d", "1/3", "2/3", 0.2232]], "relaxed_in": "r²SCAN", "starting_structure": "a calculated one from the Materials Project", "before_relaxation": {"space_group": "P-3m1", "cell": {"a": 3.892, "c": 6.634}, "sites": [["Co", "1a", 0, 0, 0], ["I", "2d", "1/3", "2/3", 0.2228]]}}, "measured": ["Measured at an unlisted temperature: a = 3.960 Å and c = 6.650 Å (Wyckoff, Crystal Structures, volume 1, 1963; COD 9009100). The relaxed volume is 8.4% larger. Only the cell is compared, since that entry's coordinates are uncertain."], "notes_on_the_results": {"notes": ["Relaxed CoI₂: space group P-3m1, 3 atoms in the primitive cell, 32.63 Å³ per atom, 5.30 g/cm³", "Neighbours: Co has 6 I at 2.80 Å [CoI₆ octahedron]. I has 3 Co at 2.80 Å.", "The strongest bonds, judged by their lengths, form layers, and the shortest contact between those is I–I at 4.48 Å.", "Formation energy: −0.258 eV per atom, from ferromagnetic fcc Co (space group Fm-3m, lower in r²SCAN than its usual form) and solid I₂ (space group Cmce).", "Magnetism: antiferromagnetic, with no net moment. Spins are opposed in 1/3 of the Co–Co pairs at 4.04 Å. The spins form (012) layers 2.5 Å apart, two up and two down. The moments within atomic spheres, whose radii are about 0.4 of each atom's shortest bond and so grow with it, are Co ±2.52; I ±0.14 and ±0.05 μB.", "This is the lowest state found from 23 collinear starts. On one structure close to the final one, rougher runs with fewer k-points give the states these energies in meV per Co, by the share of Co–Co pairs that are opposed: this order (1/3 at 4.04 Å and all at 6.91 Å), −7.2; none at 4.04 Å and all at 6.91 Å, −4.2; 2/3 at 4.04 Å and none at 6.91 Å, −0.2; parallel, 0. With each relaxed and with the full k-points, this state lies 7.2 meV per Co below parallel spins. The list leaves out further states, from +1.0 up.", "The starting symmetry leaves electrons in a partly filled degenerate level, which this order's lower symmetry splits. Parallel spins weren't found with the same distortion, so the small difference between the two may hold more than a coupling of the spins, and isn't counted as one.", "This order strains the crystal by up to 0.3%, which is averaged out in the structure above.", "Band gap (r²SCAN): 1.03 eV, indirect. The least direct gap is 1.08 eV. That is in the zone of the magnetic cell, which is 4 times as large as the crystal's primitive cell and folds its bands.", "Band gap in r²SCAN, with spin–orbit coupling: 0.92 eV, against 1.03 eV without it.", "Spin moments in μB with the coupling (and without it, on the same k-mesh), given without their signs, and started from the ground state's own along c: Co 2.51 (2.52). Orbital moments aren't counted.", "In r²SCAN the coupling raises the formation energy by 0.016 eV per atom, to −0.242."]}, "run_times": {"this_calculation": ["r²SCAN single point, 26 runs: from 3 s (3 atoms, 243 k-points, light settings) to 48 s (6 atoms, 144 k-points, spin-polarised, light settings) on 4 vCPUs, summing to 7.2 min.", "r²SCAN single point, 7 runs (12 atoms, spin-polarised, light settings): from 14 s (72 k-points) to 37 s (128 k-points) on 16 vCPUs, summing to 3.1 min.", "r²SCAN relaxation, 5 runs (spin-polarised): from 31 s (3 atoms, 450 k-points, 5 steps) to 2.4 min (6 atoms, 144 k-points, 10 steps) on 4 vCPUs, summing to 5.9 min.", "r²SCAN relaxation, 6 runs (spin-polarised): from 25 s (6 atoms, 288 k-points, 2 steps) to 8.8 min (12 atoms, 50 k-points, 12 steps) on 16 vCPUs, summing to 17 min.", "r²SCAN relaxation, with its SCF unconverged (12 atoms, 50 k-points, spin-polarised): 60 s on 16 vCPUs (AMD EPYC).", "r²SCAN single point with band energies, 2 runs (12 atoms, 144 k-points, spin-polarised): 69 s (bands at 31 k-points) and 80 s (bands at 77 k-points) on 16 vCPUs.", "r²SCAN+SOC single point with band energies, 2 runs (12 atoms, 20 k-points): 3.5 min (bands at 15 k-points) and 20 min (with a search for the band edges over many further k-points) on 16 vCPUs (Intel Xeon).", "Together these used 13 vCPU-hours."]}}